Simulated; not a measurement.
{"formula": "Cs2MnTaS4", "space_group": "Fddd", "property": "relaxed structure and formation energy", "method": {"name": "r²SCAN+rVV10", "program": "dft"}, "notes": ["A learned potential took the relaxation's first steps, and DFT finished it. No distortion of lower symmetry was looked for, except any that an order of spins or orbitals brings, so the crystal may be unstable against one.", "The values with spin–orbit coupling rest on a further run, with no atom moved and the spins started along c. All the others leave it out.", "The hull is built from a list of measured and predicted phases of these elements, in the same method. Most of those were relaxed by a learned potential and then loosely by DFT, which in a few left the potential's cell as it was.", "In our tests the cohesive energies of 22 transition metals missed by 0.4 eV per atom on average, and a compound carries its elements' errors in proportion.", "Our list of phases has no other structure of this formula, so none was compared.", "r²SCAN+rVV10 can choose the wrong magnetic order, or give one to a crystal that really has none."], "caution": "Some of these results are doubtful; see the notes after them.", "values": {"formation_energy_eV_per_atom": -1.339, "energy_above_hull_meV_per_atom": 88, "cohesive_energy_eV_per_atom": 4.55, "band_gap_eV": 0.07, "gap_is_direct": false, "least_direct_gap_eV": 0.26, "density_g_per_cm3": 4.26, "volume_Å3_per_atom": 30.69, "magnetic_order": "ferromagnetic", "kind_of_order_is_decided_in_this_method": false, "net_moment_μB_per_formula_unit": 4.0, "formation_energy_with_spin_orbit_eV_per_atom": -1.337, "band_gap_with_spin_orbit_eV": 0.06, "dimensions_of_bonding": 3, "is_polar": false, "nearest_neighbours_Å": {"Ta–S": 2.32, "Mn–S": 2.38, "Cs–S": 3.56}, "neighbours": {"Cs": "8 S at 3.56 to 3.82 Å", "Mn": "4 S at 2.38 Å and 2 Ta at 2.82 Å [MnS₄ tetrahedron, angles 104 to 114°]", "Ta": "4 S at 2.32 Å and 2 Mn at 2.82 Å [TaS₄ tetrahedron]", "S": "1 Ta at 2.32 Å, 1 Mn at 2.38 Å (Ta–S–Mn 74°) and 4 Cs at 3.56 to 3.82 Å"}, "lowest_mixture_of_other_formulas": [{"formula": "Cs2Mn3S4", "space_group": "Ibam", "share_of_atoms": 0.375, "formation_energy_eV_per_atom": -1.342, "structure_is_from": "the Materials Project"}, {"formula": "Cs3TaS4", "space_group": "Pnma", "share_of_atoms": 0.333, "formation_energy_eV_per_atom": -1.55, "structure_is_from": "the Materials Project"}, {"formula": "CsTa2S4", "space_group": "Pnnm", "share_of_atoms": 0.292, "formation_energy_eV_per_atom": -1.395, "structure_is_by_analogy": true}], "energy_above_that_mixture_meV_per_atom": 88}, "structure": {"origin_choice": 2, "cell": {"a": 5.638, "b": 14.147, "c": 24.625}, "sites": [["Cs", "16g", 0.125, 0.125, 0.3001], ["Mn", "8a", 0.125, 0.125, 0.125], ["Ta", "8b", 0.125, 0.125, 0.625], ["S", "32h", 0.1158, 0.2789, 0.8225]], "relaxed_in": "r²SCAN+rVV10", "before_relaxation": {"source": "a calculated one from the Alexandria database", "space_group": "Fddd", "origin_choice": 2, "cell": {"a": 5.664, "b": 14.552, "c": 25.491}, "sites": [["Cs", "16g", 0.125, 0.125, 0.2996], ["Mn", "8a", 0.125, 0.125, 0.125], ["Ta", "8b", 0.125, 0.125, 0.625], ["S", "32h", 0.1184, 0.2821, 0.8241]]}}, "notes_on_the_results": {"notes": ["Through its 4 S, Mn shares edges with 2 Ta. Through its 4 S, Ta shares edges with 2 Mn. That count leaves out Cs.", "The formation energy is relative to bcc Cs, antiferromagnetic δ-Mn (lower in r²SCAN+rVV10 than its usual form), bcc Ta and orthorhombic S₈.", "The magnetic order is undecided, since the lowest states are too close to rank with confidence.", "The gap depends on the order: in r²SCAN+rVV10 and on the same k-points, another state, with opposed spins and no net moment, has a gap of 0.20 eV.", "The band gap is indirect, from a point near k = (0.5, 0.05, 0.02) to a point near k = (0.03, 1, 1). Both edges of the gap belong to the minority spin. The least direct gap within one spin lies at a point near k = (0.5, 0.05, 0.02). Here k is in the reciprocal axes of the conventional cell.", "Spin–orbit coupling changes the gap by at most a third, and on average narrows the direct gaps by under a third of the least one, so the bands are taken not to be inverted by it.", "Calculated moments can open a gap as narrow as this crystal's in one that is really a metal, as r²SCAN's do in TaSe₂, though a real gap may also be wider."], "on_the_method": {"known_error": "On compounds with a large volume per atom in our tests, it missed measured formation enthalpies by 0.06 eV per atom and volumes by 1.7% on average. Its competing phases and elements may have used any of our builds. Put on one zero, their energies agreed within 0.13 meV per atom in nine of ten, but about one magnetic run in fifty ended in another state."}}, "run_times": {"relaxation_and_ground_state": ["The learned potential PET-OMat, first guess at the structure, which DFT may not use (16 atoms): 11 s on 4 vCPUs (AMD EPYC).", "r²SCAN+rVV10 single point (16 atoms, 20 k-points, spin-polarised): 9 s on 4 vCPUs (AMD EPYC).", "r²SCAN+rVV10 single point, 9 runs (spin-polarised): from 9 s (16 atoms, 160 k-points, light settings) to 45 s (32 atoms, 80 k-points, light settings) on 16 vCPUs (AMD EPYC), summing to 3.1 min.", "r²SCAN+rVV10 relaxation, 2 runs (16 atoms, spin-polarised): 14 s (40 k-points, 6 steps) and 14 s (80 k-points, 2 steps) on 16 vCPUs (AMD EPYC).", "r²SCAN+rVV10 single point with band energies, 4 runs (16 atoms, spin-polarised): from 15 s (81 k-points, bands at 18 k-points) to 27 s (240 k-points, bands at 132 k-points) on 16 vCPUs, summing to 85 s.", "r²SCAN+rVV10+SOC single point with band energies, 2 runs (16 atoms, 81 k-points): 24 s (with a search for the band edges over many further k-points) and 27 s (bands at 18 k-points) on 16 vCPUs (AMD EPYC).", "Together these used 95 vCPU-minutes."]}}